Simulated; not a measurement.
{"formula": "Ca5AgIn4", "space_group": "P4/mmm", "property": "plasma frequency and Fermi velocity", "method": {"name": "r²SCAN", "program": "The DFT code and BoltzTraP2 26.3.1", "known_error": "In our tests on 28 metals, its plasma frequencies missed the measured ones by 13% in the median and were mostly too high, most of all in the magnets Fe and FeSn, at 1.7 and 2.6 times the measured."}, "notes": ["BoltzTraP2 interpolated the bands from 1296 irreducible k-points. The sums over the Fermi surface are at 300 K, without spin–orbit coupling. The plasma frequency is Drude's, unscreened. All electrons are taken to have one mean free path λ, which isn't calculated. Correlations that make electrons heavier are left out."], "values": {"plasma_frequency_eV": 5.52, "rms_fermi_velocity_1e5_m_per_s": 8.28, "resistivity_times_mean_free_path_1e-16_ohm_m2": 14.3, "lowest_plasma_frequency_eV": 5.0, "highest_plasma_frequency_eV": 5.75, "resistivity_times_mean_free_path_along_best_axis_1e-16_ohm_m2": 12.9, "resistivity_times_mean_free_path_along_worst_axis_1e-16_ohm_m2": 18.3}, "structure": {"cell": {"a": 3.806, "c": 19.089}, "sites": [["Ca", "1a", 0, 0, 0], ["Ca", "2g", 0, 0, 0.203], ["Ca", "2g", 0, 0, 0.406], ["Ag", "1d", 0.5, 0.5, 0.5], ["In", "2h", 0.5, 0.5, 0.1025], ["In", "2h", 0.5, 0.5, 0.3035]], "relaxed_in": "r²SCAN", "starting_structure": "a calculated one from the Alexandria database"}, "ground_state": {"method": "r²SCAN", "program": "dft", "energy_above_hull_meV_per_atom": 15, "magnetic_order": "none"}, "notes_on_the_results": {"notes": ["The plasma frequency is 5.75 eV in the ab plane and 5.00 along c, with a root mean square of 5.52. On their own k-mesh, these sums have 0.47 states per eV and atom at the Fermi level.", "The resistivity times λ is 12.9 × 10⁻¹⁶ Ω m² in the ab plane and 18.3 along c, with a harmonic mean of 14.3."]}, "run_times": {"this_property": ["r²SCAN single point with band energies (10 atoms, 162 k-points, bands at 44 k-points): 21 s on 4 vCPUs (AMD EPYC).", "r²SCAN single point with band energies, 8 runs (10 atoms, 162 k-points): from 7 s (bands at 98 k-points) to 37 s (bands at 1,296 k-points) on 16 vCPUs (AMD EPYC), summing to 3.2 min.", "BoltzTraP2, band interpolation and Boltzmann transport, 5 runs (10 atoms, 10 bands): from 15 s (44 irreducible k-points) to 27 s (1,296 irreducible k-points) on 4 vCPUs (Intel Xeon), summing to 94 s.", "Together these used 59 vCPU-minutes."]}}